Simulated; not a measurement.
{"formula": "Y2RuSn2", "space_group": "C2/m", "property": "relaxed structure and formation energy", "method": {"name": "r²SCAN", "program": "dft", "known_error": "On alloys and other crystals with few anions or none in our tests, it missed measured formation enthalpies by 0.05 eV per atom and volumes by 1.5% on average. Its competing phases and elements may have used any of our builds. Put on one zero, their energies agreed within 0.13 meV per atom in nine of ten, but about one magnetic run in fifty ended in another state."}, "notes": ["A learned potential took the relaxation's first steps, and DFT finished it. No distortion of lower symmetry was looked for, except any that an order of spins or orbitals brings, so the crystal may be unstable against one.", "The values with spin–orbit coupling rest on a further run, with no atom moved. All the others leave it out.", "The hull is built from a list of measured and predicted phases of these elements, in the same method. Most of those were relaxed by a learned potential and then loosely by DFT, which in a few left the potential's cell as it was.", "In our tests the cohesive energies of 22 transition metals missed by 0.4 eV per atom on average, and a compound carries its elements' errors in proportion.", "The states at the Fermi level are averaged over about 0.1 eV.", "A label such as Y1 counts that element's sites, in the structure's order.", "The formation energy is relative to hcp Y (ferromagnetic in r²SCAN, unlike the real metal; the moments lower that metal by about 40 meV per Y atom), hcp Ru and grey Sn.", "r²SCAN puts grey tin, the reference for Sn, about 0.1 eV per atom too far below white tin, the metal (against the real difference in Mehl et al., arXiv:2010.07168). So a metal's formation energy can be about 0.1 eV too high for each Sn atom, as our fit to measured intermetallics also finds, with a wide scatter. That changes its energy above the hull only where elemental Sn is a competing phase."], "caution": "Some of these results are doubtful; see the notes after them.", "values": {"formation_energy_eV_per_atom": -0.7, "energy_above_hull_meV_per_atom": 15, "cohesive_energy_eV_per_atom": 4.91, "band_gap_eV": 0.0, "states_at_fermi_level_per_eV_per_atom": 0.46, "unenhanced_sommerfeld_coefficient_mJ_per_K2_per_mol_of_atoms": 1.09, "density_g_per_cm3": 7.09, "volume_Å3_per_atom": 24.18, "magnetic_order": "none", "formation_energy_with_spin_orbit_eV_per_atom": -0.702, "band_gap_with_spin_orbit_eV": 0.0, "states_at_fermi_level_with_spin_orbit_per_eV_per_atom": 0.47, "dimensions_of_bonding": 3, "is_polar": false, "nearest_neighbours_Å": {"Ru–Sn": 2.63, "Y–Ru": 3.06}, "neighbours": {"Y1": "4 Ru (1 at 3.08, 2 at 3.29 and 1 at 3.68 Å), 7 Sn at 3.14 to 3.43 Å and 2 Y at 3.63 and 3.71 Å", "Y2": "2 Ru at 3.06 Å, 6 Sn (2 at 3.19, 2 at 3.21 and 2 at 3.33 Å) and 1 Y at 3.63 Å", "Ru": "4 Sn (2 at 2.63, 1 at 2.73 and 1 at 2.80 Å) and 5 Y (2 at 3.06, 1 at 3.08 and 2 at 3.29 Å)", "Sn1": "3 Ru (2 at 2.63 and 1 at 2.80 Å), 1 Sn at 3.15 Å and 6 Y at 3.19 to 3.43 Å", "Sn2": "1 Ru at 2.73 Å, 1 Sn at 2.90 Å and 7 Y at 3.14 to 3.33 Å"}, "lowest_mixture_of_other_formulas": [{"formula": "YRuSn", "space_group": "P4/nmm", "share_of_atoms": 0.6, "formation_energy_eV_per_atom": -0.623, "structure_is_from": "Alexandria"}, {"formula": "YSn", "space_group": "Cmcm", "share_of_atoms": 0.4, "formation_energy_eV_per_atom": -0.853, "structure_is_by_analogy": true}], "energy_above_that_mixture_meV_per_atom": 15}, "structure": {"cell": {"a": 11.004, "b": 4.435, "c": 10.976, "beta": 115.44}, "sites": [["Y", "4i", -0.0008, 0, 0.3308], ["Y", "4i", 0.1861, 0, 0.1267], ["Ru", "4i", 0.2806, 0, 0.6695], ["Sn", "4i", 0.3426, 0, 0.4477], ["Sn", "4i", 0.4716, 0, 0.1174]], "relaxed_in": "r²SCAN", "before_relaxation": {"source": "a guess, made by putting other elements into another crystal's structure, and relaxing or resizing it with learned potentials", "space_group": "C2/m", "cell": {"a": 11.127, "b": 4.535, "c": 10.868, "beta": 118.36}, "sites": [["Y", "4i", 0.0105, 0, 0.3365], ["Y", "4i", 0.1825, 0, 0.1087], ["Ru", "4i", 0.2788, 0, 0.6286], ["Sn", "4i", 0.3487, 0, 0.4257], ["Sn", "4i", 0.4825, 0, 0.1281]]}}, "notes_on_the_results": {"notes": ["The crystal's relaxation moved far from the starting structure.", "Learned potentials relaxed some other structures of this formula and put them higher, and DFT didn't calculate them, so one may still be lower.", "The relaxed crystal is itself among the listed phases, one from Alexandria.", "No lower state came from starting with parallel or opposed spins."]}, "run_times": {"relaxation_and_ground_state": ["The learned potential PET-MAD, first guess at the structure, which DFT may not use (10 atoms): 14 s on 4 vCPUs (AMD EPYC).", "r²SCAN single point, 4 runs (10 atoms): from 15 s (128 k-points, light settings) to 31 s (50 k-points, spin-polarised) on 4 vCPUs, summing to 78 s.", "r²SCAN single point, 9 runs: from 9 s (10 atoms, 128 k-points, spin-polarised, light settings) to 25 s (20 atoms, 96 k-points, spin-polarised, light settings) on 16 vCPUs (AMD EPYC), summing to 2.6 min.", "r²SCAN relaxation (10 atoms, 192 k-points, 12 steps): 28 s on 16 vCPUs (AMD EPYC).", "r²SCAN single point with band energies (10 atoms, 240 k-points, bands at 278 k-points): 19 s on 16 vCPUs (AMD EPYC).", "r²SCAN single point with density of states (10 atoms, 100 k-points, 800-point k-mesh for the density of states): 12 s on 16 vCPUs (AMD EPYC).", "r²SCAN+SOC single point with density of states (10 atoms, 100 k-points, 800-point k-mesh for the density of states): 45 s on 16 vCPUs (AMD EPYC).", "Together these used 75 vCPU-minutes."]}}